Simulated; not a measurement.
{"formula": "Bi25GaO39", "space_group": "P1", "property": "point defect", "of": {"defect": "interstitial O"}, "method": {"name": "HSE06 supercell at one k-point, with the atoms held where r²SCAN left them after a search in PBEsol, and corrected for its size", "program": "VASP 6.6.1, with our DFT code for the band gap and the permittivities, and pydefect 0.10.1 for the correction"}, "notes": ["Charges from +2 to −2 were calculated, in a supercell of 130 atoms whose images lie 10.2 Å apart. There, at one mean-value k-point, away from Γ, VASP relaxed 16 defect structures with PBEsol, and then, with r²SCAN, the best at each charge that the defect held. A relaxation stops, often at its first step in the second functional, once it is predicted to gain under 4 meV more in the first or 8 meV in the second, and that gain is counted. One that runs out of steps may have up to 50 meV left. The size correction (after Kumagai and Oba) uses a static permittivity of 38 to 48 by axis.", "But for a few atoms, the crystal's cell is nearly 2 copies of a smaller one. The smaller cell's bands and phonon branches are folded into this one's zone, so a gap may be direct, or a state or mode lie at Γ, only by that folding.", "Only its likeliest places were calculated, so a lower one may have been missed. Only the nearest neighbours are listed, so longer bonds may be left out.", "In such a compound of Bi, HSE06's gap may be too wide as well as too narrow, and the levels' depths err with it.", "The remaining notes are on the crystal's structure and ground state.", "With spin–orbit coupling a gap in r²SCAN is usually too narrow, so it needn't be nearer the real one than the gap without."], "caution": "Some of these results are doubtful; see the notes after them.", "values": {"host_band_gap_eV": 3.42, "stable_charges": null, "transition_levels": [{"charges": "+2/0", "above_valence_band_eV": null, "below_conduction_band_eV": null}, {"charges": "0/-2", "above_valence_band_eV": null, "below_conduction_band_eV": null}]}, "structure": {"cell": {"a": 8.879, "b": 8.917, "c": 14.404, "alpha": 90.49, "beta": 90.35, "gamma": 109.78}, "sites": [["Bi", "1a", 0, 0, 0], ["Bi", "1a", -0.0093, 0.3274, 0.5182], ["Bi", "1a", 0.0312, 0.6745, 0.6737], ["Bi", "1a", 0.094, 0.6238, 0.9245], ["Bi", "1a", 0.1637, 0.8296, 0.1884], ["Bi", "1a", 0.2048, 0.1954, 0.3286], ["Bi", "1a", 0.2458, 0.0747, 0.5759], ["Bi", "1a", 0.2575, 0.734, 0.435], ["Bi", "1a", 0.2844, 0.4213, 0.7579], ["Bi", "1a", 0.3459, 0.0473, 0.8391], ["Bi", "1a", 0.3502, 0.3806, 0.0089], ["Bi", "1a", 0.4443, 0.594, 0.237], ["Bi", "1a", 0.4908, 0.8289, 0.6709], ["Bi", "1a", 0.4948, 0.4823, 0.5016], ["Bi", "1a", 0.5032, 0.8379, 0.0175], ["Bi", "1a", 0.5411, 0.1866, 0.167], ["Bi", "1a", 0.593, 0.1214, 0.4161], ["Bi", "1a", 0.6543, 0.3284, 0.6891], ["Bi", "1a", 0.7102, 0.6765, 0.8521], ["Bi", "1a", 0.7547, 0.257, 0.9379], ["Bi", "1a", 0.7982, 0.9295, 0.247], ["Bi", "1a", 0.8206, 0.867, 0.5095], ["Bi", "1a", 0.8438, 0.5477, 0.3373], ["Bi", "1a", 0.9154, 0.0828, 0.7451], ["Bi", "1a", 0.9961, 0.3606, 0.1574], ["Ga", "1a", 0.7668, 0.6047, 0.0902], ["O", "1a", 0.0086, 0.1058, 0.2107], ["O", "1a", 0.0166, 0.6088, 0.4567], ["O", "1a", 0.09, 0.3192, 0.0326], ["O", "1a", 0.1558, 1.0021, 0.7067], ["O", "1a", 0.1846, 0.6669, 0.7815], ["O", "1a", 0.1971, 0.1494, 0.9042], ["O", "1a", 0.211, 0.6635, 0.2725], ["O", "1a", 0.2583, 0.7239, 0.5929], ["O", "1a", 0.2652, 0.8326, 0.9738], ["O", "1a", 0.274, 0.3154, 0.5927], ["O", "1a", 0.2945, 0.357, 0.2209], ["O", "1a", 0.3094, 0.035, 0.2794], ["O", "1a", 0.3195, 0.5284, 0.4202], ["O", "1a", 0.3334, 0.5278, 0.9015], ["O", "1a", 0.3853, 0.6059, 0.0924], ["O", "1a", 0.4484, 0.2858, 0.4044], ["O", "1a", 0.4572, 0.2952, 0.7886], ["O", "1a", 0.4773, 0.9274, 0.148], ["O", "1a", 0.4813, 0.0995, 0.604], ["O", "1a", 0.4893, 0.5909, 0.7082], ["O", "1a", 0.52, 0.1123, 0.9623], ["O", "1a", 0.5749, 0.8025, 0.537], ["O", "1a", 0.652, 0.5077, 0.1947], ["O", "1a", 0.6656, 0.5053, 0.9823], ["O", "1a", 0.6897, 0.6434, 0.404], ["O", "1a", 0.688, 0.1842, 0.2799], ["O", "1a", 0.7022, 0.1613, 0.7723], ["O", "1a", 0.7578, 0.3299, 0.4711], ["O", "1a", 0.7689, 0.2241, 0.0926], ["O", "1a", 0.7829, 0.819, 0.0941], ["O", "1a", 0.7695, 0.8501, 0.7222], ["O", "1a", 0.8127, 0.5292, 0.7844], ["O", "1a", 0.8247, 0.0418, 0.919], ["O", "1a", 0.8202, 0.0214, 0.4028], ["O", "1a", 0.8837, 0.0989, 0.5922], ["O", "1a", 0.9582, 0.7959, 0.2854], ["O", "1a", 0.9575, 0.7942, 0.9038], ["O", "1a", 0.9662, 0.4203, 0.6475], ["O", "1a", 0.972, 0.5912, 0.0987]], "relaxed_in": "r²SCAN", "starting_structure": "a calculated one from the Materials Project"}, "ground_state": {"method": "r²SCAN", "program": "our DFT code", "energy_above_hull_meV_per_atom": 3, "magnetic_order": "none"}, "notes_on_the_results": {"notes": ["VASP then ran HSE06 on four of the defect's structures and on the perfect cell, with the atoms held. Those are the states that were stable in r²SCAN or might become so, and the hybrid hasn't tested any other charge. The valence-band top is the perfect cell's highest level, moved by r²SCAN's step from its k-point to the true top, and the gap of 3.4 eV is HSE06's by our DFT code. These values leave out spin–orbit coupling, which narrows the ground state's gap by 0.26 eV.", "The study in r²SCAN has these doubts. A separate search, for the crystal's doping limits, found this defect lower, with a formation energy at the valence-band top of 2.51 eV at a charge of −1. So which charges are stable isn't settled, nor is any level or energy that this undercuts. Whether a charge more positive than −1 is stable isn't known, since that turns on an energy that this method can't give. The hybrid ran only on its structures, so a level beside a charge of +2, −1 and −2 isn't settled here either.", "As the Fermi level rises through the gap, the defect's charge seems to go from +2 to 0, then −2. (+2/0) isn't settled, and came out 0.90 eV above the valence-band top and 2.53 eV below the conduction-band bottom. It takes more than one electron at once (negative U), and there the charge +1 lies 0.24 eV higher. (0/−2) isn't settled: at a charge of −1, the search for a trapped hole found only one that has at most a quarter of its orbital on any one atom, and whose depth this method can't give. Such a carrier can still be a small polaron that one atom shares with its neighbours. By r²SCAN or r²SCAN+rVV10, with the self-interaction taken out, most that we examined had over two thirds of their orbital on seven atoms. Whatever that state's energy, the charges 0 and −2 cross 1.04 eV above the valence-band top and 2.38 eV below the conduction-band bottom. The charge of 0 may not be stable at all, since the state at a charge of −1 may lie lower.", "Counting from the valence-band top, the study from r²SCAN's energies, in the same gap, has (+2/−2) unsettled at 0.96 eV. Not all of that study's levels are settled.", "At a charge of −2, it has 4 Bi at 2.21 to 2.67 Å. At a charge of 0, it has 1 Bi at 2.02 Å. At a charge of +2, it has 2 Bi at 2.08 to 2.11 Å.", "The remaining notes are on the crystal's structure and ground state.", "The ground state's band edges weren't searched for again with spin–orbit coupling, so its gap with that may be too wide.", "Without spin–orbit coupling, a wide gap in r²SCAN of an oxide of Bi is typically within about 10% of the measured edge of absorption."], "on_the_method": {"known_error": "This sort of defect wasn't checked systematically, but donors' levels deeper than 0.1 eV were 0.3 eV from measured ones on average, and anion vacancies' 0.5 eV."}}, "run_times": {"this_property": ["Our DFT code, r²SCAN single point (65 atoms, 12 k-points): 31 s on 16 vCPUs (AMD EPYC).", "Our DFT code, HSE06 single point with band energies (65 atoms, 6 k-points, bands at 1 k-point): 9.2 min on 32 vCPUs (AMD EPYC).", "Our DFT code, r²SCAN single point with band energies (65 atoms, 18 k-points, bands at 4 k-points): 32 s on 16 vCPUs (AMD EPYC).", "Our DFT code, r²SCAN DFPT Γ-point phonons, permittivity and Born charges with their ground state (65 atoms, 18 k-points, further k-points of its own for the field's response): 2.3 h on 16 vCPUs (AMD EPYC).", "pydefect, finite-size charge corrections, 24 runs: 2 to 16 s each on 4 vCPUs, summing to 1.8 min.", "Its runs, timed or not, include those on the perfect crystal, and the semilocal search for the defect's structures."]}}